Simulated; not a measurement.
{"material": "Fddd TiSi₂(001) on P6₃/mmc Ti₂AlC(0001)", "family": "joints between two conductors", "design": {"substrate": "Ti2AlC", "film": "TiSi2", "fit": 1}, "method": "One abrupt interface between two stoichiometric slabs in vacuum, at 0 K, with the film strained to the substrate. Indices are on the axes of each space group's standard setting. Each crystal was relaxed beforehand in r²SCAN+rVV10 in VASP. The learned potential PET-MAD ranked its faces and endings, and with D3 chose the arrangement, and but for magnetic metals and some other magnets set the film's thinning and inner displacements and each slab's far face, which DFT holds as they are. r²SCAN+rVV10 in our DFT code (PAW, 480 eV, dipole correction) relaxed up to 6 Å on each side of the interface, and the same atoms of each slab alone, for up to three pairs of endings. The values are those of the pair with the highest work of separation less the cost of its two cuts, which is the potential's less what the bare slabs gain in DFT.", "check_against_measurements": {"summary": "The works were compared with published values for 30 pairs. The 6 pairs of solid elements, whose values rest on estimated surface energies, were 0.27 J/m² off (root mean square), but the 24 of a metal on a carbide, nitride or boride, mostly measured as liquid drops and then raised by 28% (the median by which the solid metals' calculated surface energies exceed their liquids' measured surface tensions), were 1.3 J/m² too high on average, and their differences hardly beat predicting none (1.15 against 1.26 J/m²). The work functions of 41 faces, nearly all of elements, were 0.31 eV off, and 0.11 eV too low on average. Works between other compounds, and the distance, are unchecked. About a fifth of the library was added after this comparison: most of its magnets, ordered alloys and semimetals, every crystal of over 24 atoms, and those with Pr, Nd or a noble gas.", "properties": {"work of separation": {"bar": "missed, with an error in a change of 1.18 J/m², against a bar of 0.45 and 1.44 for predicting no change", "least_change_taken_as_resolved": "1.45 J/m²"}, "contact potential": {"bar": "missed, with an error in a change of 0.41 eV, against a bar of 0.30 and 0.82 for predicting no change", "least_change_taken_as_resolved": "0.45 eV"}}}, "warnings": ["Nothing tests how far the two crystals would react in time, or whether this interface could be grown. Other faces, endings or oxygen contents can give very different values."], "substrate": {"formula": "Ti2AlC", "space_group": "P6_3/mmc", "lattice_lengths_A": [3.052, 3.052, 13.682], "face": "(0001)", "cells_in_the_ending": 1, "outer_planes_before_relaxing": "Ti, C at 1.1 Å, Ti at 2.3 Å", "on_the_relaxed_bare_face": "each element's outermost atom lies at a depth of 0.0 Å for Ti, 1.1 Å for C and 4.6 Å for Al", "bare_work_function_eV": 4.82}, "film": {"formula": "TiSi2", "space_group": "Fddd", "lattice_lengths_A": [4.777, 8.226, 8.508], "face": "(001)", "cells_in_the_ending": 1, "outer_planes_before_relaxing": "TiSi₂, TiSi₂ at 2.1 Å", "on_the_relaxed_bare_face": "each element's outermost atom lies at a depth of 0.0 Å for Ti and 0.1 Å for Si", "note": "The lattice lengths are the unstrained crystal's, and the bare levels the strained film's.", "bare_work_function_eV": 3.78}, "fit": "3 cells of TiSi₂(001) on 7 of Ti₂AlC(0001), with [310] along [5-4-10], in 56.5 Å² and 110 atoms; the film is strained by −1.8% and −2.4% in the plane and +1.2% along its normal", "values": {"work_of_separation_J_per_m2": 4.28, "shortest_distance_across_A": 2.51, "contact_potential_eV": -1.04}, "standard_errors": {}, "definitions": {"work_of_separation_J_per_m2": "The energy to part the interface into two relaxed slabs, with the film still strained.", "shortest_distance_across_A": "The shortest distance between an atom of the substrate and one of the film.", "contact_potential_eV": "The film's work function less the substrate's, on the bare faces that join."}, "search": ["the learned potential PET-MAD, with D3's dispersion, relaxed 32 placings of 2 pairs of endings, and has a work of separation of 4.77 J/m² for this one", "Ti₂AlC ends, before relaxing and in one cell of its face, in Ti, C at 1.1 Å, Ti at 2.3 Å", "TiSi₂ ends, before relaxing and in one cell of its face, in TiSi₂, TiSi₂ at 2.1 Å"], "other_endings": [], "bonding": "shortest distance across 2.51 Å (Si–Ti, the film's atom first); contacts within 1.17 times their covalent radii and 0.7 Å of both atoms' shortest: Si–Ti 24.8 per nm² at 2.51–3.14 Å, Ti–Ti 10.6 per nm² at 2.70–3.11 Å", "structure": {"cell_A": [[-1.526, 7.929, 0.0], [-6.104, -5.286, 0.0], [0.0, 0.0, 38.4]], "symbols": "Al Ti C Ti Al Ti C Ti Al Ti C Ti Al Ti C Ti Al Ti C Ti Al Ti C Ti Al Ti C Ti Al Ti C Ti Al Ti C Ti Al Ti C Ti Al Ti C Ti Al Ti C Ti Al Ti C Ti Al Ti C Ti Ti Si Si Ti Si Si Ti Si Si Ti Si Si Ti Si Si Ti Si Si Ti Si Si Ti Si Si Ti Si Si Ti Si Si Ti Si Si Ti Si Si Ti Si Si Ti Si Si Ti Si Si Ti Si Si Ti Si Si Ti Si Si", "substrate_atoms": 56, "positions_from_the_learned_potential_A": [[-4.57, -0.88, 7.0], [-3.05, -1.76, 9.23], [-4.58, -2.64, 10.39], [-4.58, -0.88, 11.54], [-3.05, -1.76, 13.79], [-4.56, -0.88, 16.03], [-4.58, -2.62, 17.17], [-3.0, -1.81, 18.31], [-6.1, 1.76, 7.0], [-4.58, 0.88, 9.23], [-6.1, -0.0, 10.39], [-6.1, 1.76, 11.54], [-4.58, 0.88, 13.79], [-6.12, 1.78, 16.03], [-6.1, -0.01, 17.11], [-4.63, 0.85, 18.3], [-3.05, 1.76, 7.0], [-1.52, 0.88, 9.23], [-3.05, -0.0, 10.39], [-3.05, 1.76, 11.54], [-1.53, 0.88, 13.79], [-3.04, 1.74, 16.06], [-3.04, -0.01, 17.2], [-1.55, 0.87, 18.45], [-4.57, 4.4, 7.0], [-3.05, 3.52, 9.23], [-4.58, 2.64, 10.39], [-4.58, 4.4, 11.54], [-3.05, 3.52, 13.79], [-4.58, 4.4, 16.02], [-4.6, 2.63, 17.16], [-3.12, 3.5, 18.33], [-6.1, -3.53, 7.0], [-6.1, 3.52, 9.23], [-7.63, 2.64, 10.39], [-6.1, -3.52, 11.54], [-6.1, 3.52, 13.79], [-6.13, -3.53, 16.08], [-0.0, 0.01, 17.24], [-6.08, 3.6, 18.35], [-1.52, 4.4, 7.0], [-6.1, -1.76, 9.23], [-1.52, 2.64, 10.39], [-1.52, 4.4, 11.54], [-6.1, -1.76, 13.79], [-1.53, 4.38, 16.04], [-1.53, 2.63, 17.23], [-6.09, -1.71, 18.36], [-1.52, -0.88, 7.0], [-1.52, 6.17, 9.23], [-3.05, 5.29, 10.39], [-1.52, -0.88, 11.54], [-1.53, 6.17, 13.79], [-1.51, -0.87, 16.06], [-3.03, 5.27, 17.15], [-1.46, 6.13, 18.34], [-5.01, 0.88, 31.4], [-5.46, 3.56, 31.33], [-3.04, 2.61, 31.33], [-6.54, 2.64, 29.22], [-4.53, 4.43, 29.22], [-3.97, 1.74, 29.22], [-4.25, 3.08, 27.09], [-1.66, 2.19, 27.08], [-5.31, -3.95, 27.08], [-2.72, 1.34, 24.98], [-5.31, 2.21, 24.93], [-3.2, 3.97, 24.95], [-5.01, 0.89, 22.72], [-5.45, 3.52, 22.79], [-3.0, 2.67, 22.84], [-1.89, 3.58, 20.76], [-4.53, 4.45, 20.48], [-3.8, 1.9, 20.49], [-0.43, 1.76, 31.4], [-0.89, 4.44, 31.33], [-4.56, -1.8, 31.33], [-1.96, 3.53, 29.22], [-6.06, 0.03, 29.22], [-5.5, -2.67, 29.22], [-5.78, -1.32, 27.09], [-3.19, -2.21, 27.08], [-2.26, 4.86, 27.08], [-4.26, -3.08, 24.95], [-0.74, 3.12, 24.98], [-4.71, -0.44, 24.93], [-0.4, 1.78, 22.91], [-0.9, 4.41, 22.85], [-4.56, -1.77, 22.81], [-3.61, -0.76, 20.74], [-6.09, -0.0, 20.47], [-5.56, -2.87, 20.57], [-3.49, 5.29, 31.4], [-2.41, 0.03, 31.33], [-1.51, 7.01, 31.33], [-3.49, -0.88, 29.22], [-1.48, 0.91, 29.22], [-2.44, 6.14, 29.22], [-1.2, -0.44, 27.09], [-6.24, 1.31, 27.08], [-3.78, 0.45, 27.08], [-1.2, 5.73, 24.97], [-2.27, -1.32, 24.97], [-0.14, 0.41, 24.97], [-3.51, 5.29, 22.79], [-2.47, -0.03, 22.9], [-1.52, 7.05, 22.84], [-6.58, 2.53, 20.75], [-1.5, 0.89, 20.96], [-2.72, 6.24, 20.53]], "relaxed_positions_A": [[-4.57, -0.88, 7.0], [-3.05, -1.76, 9.23], [-4.58, -2.64, 10.39], [-4.58, -0.88, 11.54], [-3.05, -1.76, 13.79], [-4.56, -0.88, 16.04], [-4.58, -2.63, 17.19], [-3.01, -1.8, 18.33], [-6.1, 1.76, 7.0], [-4.58, 0.88, 9.23], [-6.1, -0.0, 10.39], [-6.1, 1.76, 11.54], [-4.58, 0.88, 13.79], [-6.12, 1.78, 16.05], [-6.1, -0.01, 17.13], [-4.63, 0.86, 18.32], [-3.05, 1.76, 7.0], [-1.52, 0.88, 9.23], [-3.05, -0.0, 10.39], [-3.05, 1.76, 11.54], [-1.53, 0.88, 13.79], [-3.04, 1.75, 16.07], [-3.05, -0.01, 17.22], [-1.56, 0.89, 18.48], [-4.57, 4.4, 7.0], [-3.05, 3.52, 9.23], [-4.58, 2.64, 10.39], [-4.58, 4.4, 11.54], [-3.05, 3.52, 13.79], [-4.58, 4.41, 16.04], [-4.59, 2.64, 17.17], [-3.1, 3.52, 18.35], [-6.1, -3.53, 7.0], [-6.1, 3.52, 9.23], [-7.63, 2.64, 10.39], [-6.1, -3.52, 11.54], [-6.1, 3.52, 13.79], [-6.12, -3.52, 16.1], [0.01, 0.01, 17.26], [-6.07, 3.58, 18.37], [-1.52, 4.4, 7.0], [-6.1, -1.76, 9.23], [-1.52, 2.64, 10.39], [-1.52, 4.4, 11.54], [-6.1, -1.76, 13.79], [-1.53, 4.38, 16.05], [-1.53, 2.64, 17.24], [-6.09, -1.7, 18.39], [-1.52, -0.88, 7.0], [-1.52, 6.17, 9.23], [-3.05, 5.29, 10.39], [-1.52, -0.88, 11.54], [-1.53, 6.17, 13.79], [-1.5, -0.86, 16.08], [-3.04, 5.28, 17.17], [-1.46, 6.13, 18.36], [-5.01, 0.88, 31.48], [-5.46, 3.56, 31.4], [-3.03, 2.61, 31.4], [-6.53, 2.65, 29.29], [-4.53, 4.43, 29.3], [-3.96, 1.74, 29.29], [-4.24, 3.09, 27.16], [-1.66, 2.2, 27.15], [-5.3, -3.95, 27.15], [-2.72, 1.33, 25.05], [-5.3, 2.21, 24.98], [-3.19, 3.96, 25.01], [-5.0, 0.89, 22.74], [-5.46, 3.52, 22.82], [-2.98, 2.65, 22.89], [-1.86, 3.56, 20.81], [-4.52, 4.45, 20.51], [-3.76, 1.91, 20.48], [-0.43, 1.77, 31.48], [-0.88, 4.44, 31.4], [-4.55, -1.8, 31.4], [-1.96, 3.53, 29.29], [-6.05, 0.03, 29.3], [-5.49, -2.66, 29.29], [-5.77, -1.32, 27.16], [-3.18, -2.21, 27.15], [-2.25, 4.86, 27.15], [-4.25, -3.08, 25.0], [-0.73, 3.13, 25.04], [-4.72, -0.43, 24.98], [-0.39, 1.78, 22.97], [-0.89, 4.43, 22.9], [-4.54, -1.78, 22.83], [-3.58, -0.74, 20.77], [-6.09, -0.01, 20.47], [-5.55, -2.87, 20.61], [-3.48, 5.29, 31.48], [-2.4, 0.03, 31.4], [-1.5, 7.01, 31.4], [-3.48, -0.88, 29.29], [-1.47, 0.91, 29.3], [-2.44, 6.15, 29.29], [-1.19, -0.44, 27.16], [-6.24, 1.32, 27.15], [-3.78, 0.45, 27.15], [-1.19, 5.73, 25.05], [-2.25, -1.32, 25.03], [-0.14, 0.41, 25.04], [-3.49, 5.28, 22.83], [-2.47, -0.01, 22.95], [-1.5, 7.04, 22.92], [-6.6, 2.51, 20.8], [-1.47, 0.89, 21.0], [-2.7, 6.21, 20.56]], "largest_force_eV_per_A": 0.023}, "run_times": ["structure search with the learned potential PET-MAD and D3 (110 atoms): 120 s on 16 vCPUs (Intel Xeon).", "r²SCAN+rVV10 relaxation of a slab in our DFT code, 3 runs (54 to 110 atoms): 40 to 124 s each on 16 vCPUs (Intel Xeon).", "r²SCAN+rVV10 single point of a slab in our DFT code, 3 runs (54 to 110 atoms): 63 to 275 s each on 16 vCPUs (Intel Xeon)."]}